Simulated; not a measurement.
{"formula": "NiRuZnSn", "space_group": "F-43m", "property": "band gap", "method": {"name": "HSE06, without phonons or spin–orbit coupling", "program": "dft", "known_error": "In our tests HSE06 closed several narrow gaps, of up to 0.3 eV, and an optical one of 0.75 eV. A zero can also be false where the real crystal has a lower symmetry."}, "values": {"band_gap_eV": 0.0, "band_gap_with_spin_orbit_eV": null}, "structure": {"cell": {"a": 6.109}, "sites": [["Ni", "4a", 0, 0, 0], ["Ru", "4b", 0.5, 0.5, 0.5], ["Zn", "4c", 0.25, 0.25, 0.25], ["Sn", "4d", 0.75, 0.75, 0.75]], "relaxed_in": "r²SCAN", "starting_structure": "a calculated one from the Open Quantum Materials Database"}, "ground_state": {"method": "r²SCAN", "program": "dft", "energy_above_hull_meV_per_atom": 87, "band_gap_eV": 0.0, "band_gap_with_spin_orbit_eV": 0.0, "magnetic_order": "none"}, "notes_on_the_results": {"notes": ["HSE06 with spin–orbit coupling wasn't run, since so plain a metal would have no gap with it either."]}, "run_times": {"this_property": ["HSE06 single point with band energies (4 atoms, 7×7×7 k-mesh, bands at 4 k-points): 13 s on 16 vCPUs (AMD EPYC)."]}}